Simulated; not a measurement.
{"formula": "TiAu2", "space_group": "I4/mmm", "property": "relaxed structure and ground state", "method": {"name": "r²SCAN+rVV10", "program": "dft", "spin_orbit_shift_from": {"band gap": "r²SCAN+rVV10+SOC", "formation energy": "r²SCAN+rVV10+SOC"}, "in_general": "The crystal is relaxed with density functional theory in a plane-wave PAW code, using r²SCAN+rVV10, with spin. That is r²SCAN, a meta-GGA functional, with the nonlocal rVV10 term for dispersion forces. DFT starts from a learned potential's guess (PET-MAD or PET-OMat) where that lies near the starting structure, and from the starting structure too where the guess goes far. A few collinear magnetic orders are tried wherever a moment survives, and the relaxation keeps the starting symmetry unless such an order lowers it. All this is at 0 K, for perfectly ordered crystals, without zero-point energy, spin–orbit coupling or a Hubbard U."}, "values": {"volume_Å3_per_atom": 16.65, "density_g_per_cm3": 14.69, "formation_energy_eV_per_atom": -0.488, "cohesive_energy_eV_per_atom": 4.67, "band_gap_eV": 0.0, "formation_energy_with_spin_orbit_eV_per_atom": -0.519, "band_gap_with_spin_orbit_eV": 0.0, "magnetic_order": "antiferromagnetic", "net_spin_moment_μB_per_formula_unit": 0.0, "largest_atomic_spin_moment_μB": 0.62}, "structure": {"cell": {"a": 3.418, "c": 8.551}, "sites": [["Ti", "2a", 0, 0, 0], ["Au", "4e", 0, 0, 0.3355]], "relaxed_in": "r²SCAN+rVV10", "starting_structure": "a calculated one from the Materials Project", "before_relaxation": {"space_group": "I4/mmm", "cell": {"a": 3.437, "c": 8.579}, "sites": [["Ti", "2a", 0, 0, 0], ["Au", "4e", 0, 0, 0.3356]]}}, "notes_on_the_results": {"notes": ["Relaxed TiAu₂: space group I4/mmm, 3 atoms in the primitive cell, 16.65 Å³ per atom, 14.69 g/cm³", "Neighbours: Ti has 10 Au (8 at 2.80 and 2 at 2.87 Å) and 4 Ti at 3.42 Å. Au has 5 Ti (4 at 2.80 and 1 at 2.87 Å) and 5 Au (1 at 2.81 and 4 at 2.82 Å).", "Formation energy: −0.488 eV per atom, from ω-Ti (space group P6/mmm, lower in r²SCAN+rVV10 than its usual form) and fcc Au (space group Fm-3m).", "Magnetism: antiferromagnetic, with no net moment. Spins are parallel out to 4.83 Å, and opposed in all of the Ti–Ti pairs at 4.91 Å and in none at 6.84 Å. The spins form alternating (001) layers, 4.3 Å apart. The moments within atomic spheres, whose radii are about 0.4 of each atom's shortest bond and so grow with it, are Ti ±0.62 μB.", "This is the lowest state found from six collinear starts. On the structure relaxed from parallel spins, rougher runs with fewer k-points give the states these energies in meV per Ti, by the share of Ti–Ti pairs that are opposed: this order (none at 3.42 Å and all at 4.91 Å), −17.2; parallel (0.4 μB on Ti), 0; half at 3.42 Å and half at 4.91 Å (0.5 μB on Ti), +16.1; half at 3.42 Å and 1/4 at 4.91 Å (0.5 μB on Ti), +21. With the full k-points, and relaxed only where that promised a gain, this state lies 17.0 meV per Ti below parallel spins. This order promised next to none, so its structure is the one to which the parallel start relaxed. The list leaves out the state without moments, which lies at +47.", "Band gap (r²SCAN+rVV10): none, so it is a metal. The density of states at the Fermi level, averaged over about 0.1 eV, is 0.41 per eV per atom.", "In r²SCAN+rVV10 it is a metal with spin–orbit coupling and without it. The coupling raises the density of states at the Fermi level by 0.03 per eV per atom, to 0.44.", "Spin moments in μB with the coupling (and without it, on the same k-mesh), started from the ground state's own along c: Ti 0.59 (0.63). Orbital moments aren't counted.", "In r²SCAN+rVV10 the coupling lowers the formation energy by 0.031 eV per atom, to −0.519."]}, "run_times": {"this_calculation": ["r²SCAN+rVV10 single point, 6 runs: from 3 s (3 atoms, 200 k-points, spin-polarised) to 9 s (6 atoms, 300 k-points, spin-polarised, light settings) on 4 vCPUs (AMD EPYC), summing to 31 s.", "r²SCAN+rVV10 single point, 2 runs (spin-polarised): 13 s (6 atoms, 2,250 k-points) and 15 s (12 atoms, 256 k-points, light settings) on 16 vCPUs.", "r²SCAN+rVV10 relaxation (3 atoms, 864 k-points, spin-polarised, 5 steps): 9 s on 4 vCPUs (AMD EPYC).", "r²SCAN+rVV10 relaxation, 2 runs (3 atoms, spin-polarised): 12 s (4,608 k-points, 4 steps) and 15 s (4,500 k-points, 5 steps) on 16 vCPUs (AMD EPYC).", "r²SCAN+rVV10 single point (6 atoms, 300 k-points, spin-polarised, light settings): 26 s on 4 vCPUs (AMD EPYC).", "r²SCAN+rVV10 single point with band energies (6 atoms, 2,250 k-points, bands at 205 k-points, spin-polarised): 11 s on 16 vCPUs (AMD EPYC).", "r²SCAN+rVV10 single point with density of states (6 atoms, 216 k-points, 1,728-point k-mesh for the density of states, spin-polarised): 11 s on 16 vCPUs (AMD EPYC).", "r²SCAN+rVV10+SOC single point with density of states (6 atoms, 216 k-points, 1,728-point k-mesh for the density of states): 32 s on 16 vCPUs (AMD EPYC).", "Together these used 33 vCPU-minutes."]}}